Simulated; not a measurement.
{"material": "amorphous Si₀.₆Ho₀.₄O₁.₈ on Si", "family": "amorphous insulators on silicon, germanium and other cubic channels", "design": {"channel": "Si", "host": "Si", "guest": "Ho", "share": 0.4, "nitrogen": 0}, "what": "one periodic stack of amorphous Si₀.₆Ho₀.₄O₁.₈ and Si(001), with two interfaces", "formula": "Ho18O97Si115", "method": "A stack is periodic, with two abrupt interfaces on Si(001), and has no native oxide, interlayer, hydrogen or fixed charge. The insulator has just enough extra anions to take the electrons of the faces' cut bonds. The insulator was melted and quenched between the faces by the learned potential PET-MAD, with every mass set to 25 u, under restraints that keep the channel whole, its back bonds free of anions, the anions apart and the film unpolarised. Then r²SCAN relaxed it for up to about eight steps at one k-point, with the channel's inner planes held, and lined up the two sides by the potentials at their atoms. The insulator's edges are medians over 6 cells of the glass alone, which PET-MAD quenched and r²SCAN relaxed. They are from PBE0 with 1/ε∞ of exact exchange, in one snapshot of PET-MAD's zero-point and 300 K vibrations. The channel's edges are HSE06's at r²SCAN's lattice, with the valence edge raised as spin–orbit coupling raises r²SCAN's. The code is our DFT code, but for the channel's lattice and spin–orbit shift and the glass's ε∞, which are VASP's.", "check_against_measurements": {"summary": "This method failed its check, against internal photoemission from one group on 12 channels and photoemission from seven groups on silicon. Between channels, a change in the insulator's conduction edge over the channel's valence edge was 0.68 eV off (root mean square), where 0.5 was allowed and predicting no change gives 0.70. A change of insulator was 0.69 eV off for electrons, against 0.64, and 0.87 for holes, against 0.92. Without silica, both were about twice as far off as predicting no change. Against internal photoemission, the conduction edges of insulators other than silica lay 0.5 eV too low on silicon, on average, and 0.5 eV too high on germanium. Barriers for holes were 0.7 eV too high on average, and Al₂O₃'s and HfO₂'s on silicon 0.9 to 2.3 eV too high. Nine of the alloy channels weren't compared, SiGe among them. The channel's gap, which the barrier for electrons subtracts, is unchecked, as are the density, the permittivity and the bonds.", "properties": {}}, "known_limit": "Where our DFT code holds a lanthanide's 4f shell in the core, it uses pslibrary's PAW files with an added f projector. That projector was set by agreement with VASP, so a repeat in VASP isn't wholly independent.", "caveats": ["The potential feels no long-range field, and it sets where the ions near the interface end up, and so the interface's dipole. Melting eight pairs again in r²SCAN moved their mean barriers by up to 0.7 eV, and the standard errors leave that out.", "A stack has a gap if r²SCAN gives it over 0.3 eV at its one k-point. The others are averaged in, and the mean is unsound if they are the majority.", "The learned potential treated Ho as Y. DFT has Ho with its 4f shell in the core, so the edges leave out any 4f levels.", "By our own rule, a cell is partly crystallised if its cations' strongest Bragg peak is over half a perfect crystal's. Glassy ones have 0.15 to 0.4 of it, and some lie between.", "The hybrid's gaps of these glasses can miss those of real films by about 2 eV either way. Silica's is 9.9 eV against a measured 8.9 (Afanas'ev and Stesmans, 2000)."], "against_photoemission": "This very pair wasn't compared. In the check's Si₀.₆Hf₀.₄O₂ on Si, the insulator's conduction edge over the channel's valence edge is 0.28 eV above one group's measured value, and the barrier for holes is 1.22 eV above one group's measured value. In the check's SiO₂ on Si, the insulator's conduction edge over the channel's valence edge is 0.11 eV below the median of 3 series of measurements (whose values span 0.2 eV), and the barrier for holes is 1.13 eV above the median of 5 series of measurements (whose values span 0.5 eV). This design may miss by another amount.", "this_stack": {"electron_barrier_ev": 1.635, "hole_barrier_ev": 4.962, "r2scan_gap_at_one_k_point_ev": 1.078}, "mean_of_all_stacks": {"electron_barrier_ev": 2.069, "hole_barrier_ev": 4.528, "percent_with_a_gap": 100.0}, "partly_crystallised": false, "strongest_bragg_peak_of_the_cations": 0.202, "mean_atom_of_the_channel_faces": {"bonds_to_insulator_anions": 2.0, "bonds_to_insulator_cations": 0.0, "bonds_along_the_face": 0.0, "share_with_under_four_bonds": 0.0}, "largest_force_left_ev_angstrom": 0.068, "quench_ps": 14.1, "structure_from_learned_potential": {"lattice_angstrom": [[10.88, 0.0, 0.0], [0.0, 10.88, 0.0], [0.0, 0.0, 32.485]], "sites_fractional": [["Si", 0.9774, 0.996, 0.4253], ["Si", 0.2728, 0.2725, 0.4172], ["Si", 0.9936, 0.4813, 0.4171], ["Si", 0.2606, 0.7781, 0.4205], ["Si", 0.4813, 0.9704, 0.423], ["Si", 0.7748, 0.2849, 0.4217], ["Si", 0.4762, 0.4863, 0.4154], ["Si", 0.7847, 0.7759, 0.4208], ["Si", 0.1258, 0.3698, 0.3749], ["Si", 0.3799, 0.119, 0.3799], ["Si", 0.1235, 0.8911, 0.3801], ["Si", 0.3678, 0.6334, 0.3773], ["Si", 0.6294, 0.382, 0.3776], ["Si", 0.8708, 0.131, 0.3806], ["Si", 0.6278, 0.8712, 0.3798], ["Si", 0.8864, 0.6318, 0.378], ["Si", 0.9977, 0.2458, 0.3352], ["Si", 0.2512, 0.0049, 0.3359], ["Si", 0.0072, 0.7569, 0.3359], ["Si", 0.2487, 0.5021, 0.3349], ["Si", 0.5039, 0.2491, 0.3368], ["Si", 0.7479, 0.0019, 0.3372], ["Si", 0.5019, 0.7507, 0.3359], ["Si", 0.7553, 0.5068, 0.3359], ["Si", 0.125, 0.125, 0.293], ["Si", 0.375, 0.375, 0.293], ["Si", 0.125, 0.625, 0.293], ["Si", 0.375, 0.875, 0.293], ["Si", 0.625, 0.125, 0.293], ["Si", 0.875, 0.375, 0.293], ["Si", 0.625, 0.625, 0.293], ["Si", 0.875, 0.875, 0.293], ["Si", 0.0, 0.0, 0.2512], ["Si", 0.25, 0.25, 0.2512], ["Si", 0.0, 0.5, 0.2512], ["Si", 0.25, 0.75, 0.2512], ["Si", 0.5, 0.0, 0.2512], ["Si", 0.75, 0.25, 0.2512], ["Si", 0.5, 0.5, 0.2512], ["Si", 0.75, 0.75, 0.2512], ["Si", 0.125, 0.375, 0.2093], ["Si", 0.375, 0.125, 0.2093], ["Si", 0.125, 0.875, 0.2093], ["Si", 0.375, 0.625, 0.2093], ["Si", 0.625, 0.375, 0.2093], ["Si", 0.875, 0.125, 0.2093], ["Si", 0.625, 0.875, 0.2093], ["Si", 0.875, 0.625, 0.2093], ["Si", 0.0, 0.25, 0.1675], ["Si", 0.25, 0.0, 0.1675], ["Si", 0.0, 0.75, 0.1675], ["Si", 0.25, 0.5, 0.1675], ["Si", 0.5, 0.25, 0.1675], ["Si", 0.75, 0.0, 0.1675], ["Si", 0.5, 0.75, 0.1675], ["Si", 0.75, 0.5, 0.1675], ["Si", 0.125, 0.125, 0.1256], ["Si", 0.375, 0.375, 0.1256], ["Si", 0.125, 0.625, 0.1256], ["Si", 0.375, 0.875, 0.1256], ["Si", 0.625, 0.125, 0.1256], ["Si", 0.875, 0.375, 0.1256], ["Si", 0.625, 0.625, 0.1256], ["Si", 0.875, 0.875, 0.1256], ["Si", 0.0005, 0.9947, 0.0833], ["Si", 0.2504, 0.2501, 0.0839], ["Si", 0.9919, 0.5065, 0.083], ["Si", 0.2562, 0.7402, 0.0848], ["Si", 0.4977, 0.0016, 0.0847], ["Si", 0.7536, 0.2441, 0.0849], ["Si", 0.4999, 0.4984, 0.0827], ["Si", 0.7516, 0.7469, 0.081], ["Si", 0.1185, 0.3745, 0.0454], ["Si", 0.3715, 0.1223, 0.0418], ["Si", 0.1208, 0.854, 0.0455], ["Si", 0.3732, 0.6156, 0.0385], ["Si", 0.6271, 0.3677, 0.0442], ["Si", 0.869, 0.1126, 0.0416], ["Si", 0.6169, 0.8739, 0.0431], ["Si", 0.8694, 0.6217, 0.0342], ["Si", 0.9728, 0.2679, 0.0069], ["Si", 0.2546, 0.9708, 0.0078], ["Si", 0.0322, 0.72, 0.9948], ["Si", 0.2245, 0.5013, 0.9995], ["Si", 0.5272, 0.2217, 0.0032], ["Si", 0.7232, 0.0064, 0.999], ["Si", 0.4689, 0.7768, 0.001], ["Si", 0.7557, 0.4634, 0.9956], ["Si", 0.3305, 0.9007, 0.8649], ["O", 0.2895, 0.7834, 0.8367], ["O", 0.2708, 0.4153, 0.9595], ["O", 0.3357, 0.8789, 0.6554], ["O", 0.5317, 0.7585, 0.5315], ["Si", 0.1232, 0.6256, 0.4894], ["O", 0.3004, 0.1782, 0.9281], ["O", 0.8829, 0.1247, 0.8253], ["Ho", 0.8973, 0.5607, 0.5601], ["O", 0.61, 0.4221, 0.829], ["Ho", 0.3655, 0.4816, 0.736], ["O", 0.2444, 0.9357, 0.9034], ["Si", 0.5208, 0.7338, 0.9066], ["O", 0.1667, 0.8991, 0.7601], ["O", 0.6181, 0.8388, 0.7156], ["O", 0.0933, 0.1267, 0.896], ["O", 0.0717, 0.1066, 0.766], ["O", 0.6586, 0.7314, 0.8887], ["O", 0.1046, 0.8227, 0.5946], ["O", 0.7321, 0.2432, 0.4678], ["Ho", 0.652, 0.5831, 0.4982], ["Si", 0.9965, 0.225, 0.9159], ["Ho", 0.0828, 0.499, 0.6436], ["Si", 0.3529, 0.3144, 0.9349], ["O", 0.1009, 0.4297, 0.7856], ["O", 0.255, 0.9217, 0.5417], ["O", 0.0335, 0.2235, 0.9636], ["O", 0.3706, 0.87, 0.4384], ["O", 0.7947, 0.4326, 0.5158], ["O", 0.2486, 0.5584, 0.5959], ["O", 0.6842, 0.4586, 0.9522], ["O", 0.6269, 0.1202, 0.9864], ["O", 0.6805, 0.6032, 0.723], ["O", 0.4796, 0.2076, 0.8081], ["O", 0.0152, 0.419, 0.5833], ["Si", 0.0338, 0.7645, 0.6337], ["O", 0.1724, 0.0266, 0.9703], ["O", 0.3187, 0.0927, 0.7623], ["Si", 0.1883, 0.0394, 0.7445], ["O", 0.1242, 0.2117, 0.5309], ["Si", 0.011, 0.1174, 0.5165], ["O", 0.1971, 0.0427, 0.6135], ["O", 0.9389, 0.3478, 0.6549], ["O", 0.8407, 0.9667, 0.7161], ["O", 0.7294, 0.9546, 0.6439], ["O", 0.8904, 0.199, 0.5283], ["Ho", 0.9754, 0.2722, 0.7862], ["O", 0.3618, 0.8778, 0.9901], ["O", 0.4171, 0.0915, 0.656], ["O", 0.8049, 0.4292, 0.8686], ["O", 0.7419, 0.7068, 0.4613], ["Si", 0.0829, 0.5535, 0.7584], ["O", 0.4397, 0.6709, 0.7135], ["O", 0.8625, 0.1719, 0.9061], ["O", 0.6877, 0.6151, 0.5671], ["O", 0.3869, 0.4379, 0.805], ["O", 0.519, 0.02, 0.5775], ["Si", 0.6983, 0.9539, 0.7355], ["O", 0.9361, 0.8036, 0.8419], ["O", 0.0718, 0.5198, 0.4578], ["O", 0.5118, 0.5247, 0.4609], ["O", 0.4475, 0.3296, 0.6339], ["Ho", 0.442, 0.942, 0.5199], ["O", 0.4584, 0.5472, 0.5582], ["O", 0.3775, 0.3761, 0.4198], ["O", 0.9046, 0.1169, 0.6552], ["O", 0.1325, 0.609, 0.9821], ["O", 0.0157, 0.0588, 0.4712], ["Si", 0.5481, 0.6677, 0.5704], ["Ho", 0.4887, 0.2179, 0.5746], ["Ho", 0.3068, 0.5292, 0.8577], ["O", 0.2443, 0.5737, 0.5135], ["O", 0.1966, 0.0509, 0.6947], ["Ho", 0.8429, 0.806, 0.9155], ["O", 0.9983, 0.801, 0.956], ["O", 0.0285, 0.0231, 0.5561], ["O", 0.3677, 0.15, 0.5252], ["Ho", 0.8103, 0.4614, 0.7178], ["Si", 0.7883, 0.11, 0.8662], ["O", 0.0061, 0.5634, 0.8542], ["Si", 0.9338, 0.665, 0.8255], ["Si", 0.8572, 0.9737, 0.6654], ["O", 0.9941, 0.6597, 0.7802], ["O", 0.767, 0.9297, 0.9603], ["O", 0.7482, 0.9153, 0.7813], ["O", 0.0126, 0.3687, 0.9002], ["O", 0.2343, 0.2558, 0.4656], ["O", 0.6649, 0.1903, 0.8675], ["O", 0.8717, 0.3681, 0.9913], ["O", 0.4685, 0.8623, 0.8828], ["Si", 0.5775, 0.7024, 0.7337], ["Ho", 0.9476, 0.9504, 0.7913], ["O", 0.947, 0.6496, 0.6209], ["O", 0.8803, 0.8858, 0.4352], ["Si", 0.1528, 0.9484, 0.5742], ["Ho", 0.039, 0.2361, 0.601], ["Si", 0.9288, 0.4929, 0.8921], ["O", 0.8179, 0.4127, 0.785], ["O", 0.3458, 0.3009, 0.7052], ["Ho", 0.5348, 0.2233, 0.6959], ["O", 0.3967, 0.3746, 0.8917], ["O", 0.3323, 0.0367, 0.8423], ["Ho", 0.6313, 0.846, 0.8307], ["Ho", 0.5396, 0.9247, 0.6331], ["O", 0.1799, 0.7337, 0.46], ["O", 0.6228, 0.0761, 0.7279], ["O", 0.5343, 0.0162, 0.4658], ["Si", 0.3104, 0.5152, 0.5531], ["O", 0.8842, 0.3856, 0.4307], ["O", 0.8893, 0.5954, 0.9229], ["O", 0.31, 0.3638, 0.5435], ["O", 0.287, 0.4943, 0.6727], ["Si", 0.7518, 0.4746, 0.8236], ["O", 0.5454, 0.3695, 0.7503], ["O", 0.786, 0.6218, 0.8221], ["O", 0.7204, 0.2943, 0.6786], ["O", 0.539, 0.7135, 0.7823], ["O", 0.4359, 0.6233, 0.8901], ["O", 0.9649, 0.879, 0.6555], ["Si", 0.2635, 0.2475, 0.514], ["Si", 0.4109, 0.0755, 0.8014], ["O", 0.8968, 0.2573, 0.727], ["Si", 0.3189, 0.35, 0.6581], ["O", 0.222, 0.6156, 0.7582], ["Ho", 0.6167, 0.3509, 0.902], ["Si", 0.766, 0.2854, 0.5151], ["O", 0.6582, 0.2567, 0.5471], ["Si", 0.2848, 0.0189, 0.6552], ["O", 0.011, 0.5207, 0.7158], ["O", 0.7638, 0.9633, 0.8695], ["Si", 0.2028, 0.0655, 0.9238], ["Si", 0.5087, 0.3507, 0.798], ["Ho", 0.3305, 0.6795, 0.6459], ["O", 0.1362, 0.7002, 0.6627], ["O", 0.5076, 0.7274, 0.6142], ["O", 0.1938, 0.3053, 0.6364], ["O", 0.4862, 0.9494, 0.7941], ["O", 0.0143, 0.6605, 0.5198], ["O", 0.5224, 0.7379, 0.956], ["Ho", 0.3326, 0.788, 0.7706], ["O", 0.4844, 0.2903, 0.9588], ["Si", 0.8621, 0.2438, 0.6789]]}, "structure_after_r2scan": {"lattice_angstrom": [[10.88, 0.0, 0.0], [0.0, 10.88, 0.0], [0.0, 0.0, 32.485]], "sites_fractional": [["Si", 0.9741, 0.9967, 0.4231], ["Si", 0.2729, 0.2757, 0.4147], ["Si", 0.9942, 0.4817, 0.4152], ["Si", 0.2596, 0.7811, 0.4191], ["Si", 0.4805, 0.9729, 0.4215], ["Si", 0.7751, 0.288, 0.4195], ["Si", 0.4746, 0.4896, 0.4135], ["Si", 0.7831, 0.7757, 0.4197], ["Si", 0.1255, 0.3713, 0.3733], ["Si", 0.3788, 0.1203, 0.3792], ["Si", 0.1227, 0.8933, 0.3793], ["Si", 0.3652, 0.6356, 0.3766], ["Si", 0.6287, 0.3854, 0.3769], ["Si", 0.8689, 0.1323, 0.3794], ["Si", 0.6268, 0.8719, 0.3795], ["Si", 0.8856, 0.6327, 0.3776], ["Si", 0.9976, 0.2459, 0.3343], ["Si", 0.2516, 0.0052, 0.3351], ["Si", 0.0071, 0.7572, 0.3355], ["Si", 0.2494, 0.503, 0.334], ["Si", 0.504, 0.2502, 0.3364], ["Si", 0.7474, 0.0011, 0.3364], ["Si", 0.5018, 0.7511, 0.3354], ["Si", 0.7558, 0.5072, 0.3352], ["Si", 0.125, 0.125, 0.293], ["Si", 0.375, 0.375, 0.293], ["Si", 0.125, 0.625, 0.293], ["Si", 0.375, 0.875, 0.293], ["Si", 0.625, 0.125, 0.293], ["Si", 0.875, 0.375, 0.293], ["Si", 0.625, 0.625, 0.293], ["Si", 0.875, 0.875, 0.293], ["Si", 0.0, 0.0, 0.2512], ["Si", 0.25, 0.25, 0.2512], ["Si", 0.0, 0.5, 0.2512], ["Si", 0.25, 0.75, 0.2512], ["Si", 0.5, 0.0, 0.2512], ["Si", 0.75, 0.25, 0.2512], ["Si", 0.5, 0.5, 0.2512], ["Si", 0.75, 0.75, 0.2512], ["Si", 0.125, 0.375, 0.2093], ["Si", 0.375, 0.125, 0.2093], ["Si", 0.125, 0.875, 0.2093], ["Si", 0.375, 0.625, 0.2093], ["Si", 0.625, 0.375, 0.2093], ["Si", 0.875, 0.125, 0.2093], ["Si", 0.625, 0.875, 0.2093], ["Si", 0.875, 0.625, 0.2093], ["Si", 0.0, 0.25, 0.1675], ["Si", 0.25, 0.0, 0.1675], ["Si", 0.0, 0.75, 0.1675], ["Si", 0.25, 0.5, 0.1675], ["Si", 0.5, 0.25, 0.1675], ["Si", 0.75, 0.0, 0.1675], ["Si", 0.5, 0.75, 0.1675], ["Si", 0.75, 0.5, 0.1675], ["Si", 0.125, 0.125, 0.1256], ["Si", 0.375, 0.375, 0.1256], ["Si", 0.125, 0.625, 0.1256], ["Si", 0.375, 0.875, 0.1256], ["Si", 0.625, 0.125, 0.1256], ["Si", 0.875, 0.375, 0.1256], ["Si", 0.625, 0.625, 0.1256], ["Si", 0.875, 0.875, 0.1256], ["Si", 0.0006, 0.9957, 0.083], ["Si", 0.2513, 0.2496, 0.0838], ["Si", 0.9924, 0.5063, 0.0832], ["Si", 0.2564, 0.741, 0.0845], ["Si", 0.4996, 0.0009, 0.0842], ["Si", 0.7546, 0.2433, 0.0841], ["Si", 0.5011, 0.4979, 0.0824], ["Si", 0.7513, 0.7479, 0.0808], ["Si", 0.119, 0.3747, 0.0455], ["Si", 0.3742, 0.1239, 0.041], ["Si", 0.1232, 0.8575, 0.0449], ["Si", 0.376, 0.6172, 0.0378], ["Si", 0.6287, 0.3682, 0.0433], ["Si", 0.8715, 0.1134, 0.0395], ["Si", 0.6205, 0.8758, 0.0413], ["Si", 0.871, 0.6232, 0.0342], ["Si", 0.9744, 0.2722, 0.0056], ["Si", 0.2596, 0.9716, 0.0071], ["Si", 0.0344, 0.7217, 0.9958], ["Si", 0.2244, 0.5028, 0.0006], ["Si", 0.5311, 0.2217, 0.0021], ["Si", 0.7259, 0.0078, 0.996], ["Si", 0.4712, 0.7791, 0.0], ["Si", 0.7586, 0.466, 0.9958], ["Si", 0.3263, 0.8933, 0.865], ["O", 0.2915, 0.7657, 0.8397], ["O", 0.2704, 0.4157, 0.9601], ["O", 0.3242, 0.8739, 0.6547], ["O", 0.5223, 0.7662, 0.5317], ["Si", 0.1214, 0.6278, 0.4871], ["O", 0.3025, 0.1808, 0.9248], ["O", 0.8748, 0.1661, 0.8246], ["Ho", 0.8882, 0.5667, 0.555], ["O", 0.6059, 0.4209, 0.8229], ["Ho", 0.3186, 0.4545, 0.7374], ["O", 0.2413, 0.9332, 0.9034], ["Si", 0.5379, 0.7406, 0.9055], ["O", 0.1971, 0.8977, 0.7586], ["O", 0.6099, 0.8279, 0.7133], ["O", 0.0929, 0.1264, 0.8952], ["O", 0.0577, 0.0892, 0.7672], ["O", 0.6721, 0.7592, 0.8863], ["O", 0.0927, 0.8243, 0.5883], ["O", 0.7295, 0.2453, 0.4656], ["Ho", 0.6417, 0.5913, 0.497], ["Si", 0.9994, 0.2295, 0.9151], ["Ho", 0.0717, 0.5018, 0.6373], ["Si", 0.3532, 0.3163, 0.9353], ["O", 0.1112, 0.4258, 0.7658], ["O", 0.2467, 0.9349, 0.5391], ["O", 0.0405, 0.2327, 0.9621], ["O", 0.3697, 0.8724, 0.4372], ["O", 0.782, 0.4387, 0.5132], ["O", 0.248, 0.5571, 0.5953], ["O", 0.6886, 0.4723, 0.9516], ["O", 0.6283, 0.1208, 0.9836], ["O", 0.6707, 0.5917, 0.7234], ["O", 0.4656, 0.2106, 0.812], ["O", 0.0036, 0.4247, 0.5783], ["Si", 0.0241, 0.7661, 0.6278], ["O", 0.177, 0.0309, 0.9698], ["O", 0.3023, 0.1145, 0.7644], ["Si", 0.1839, 0.0378, 0.7451], ["O", 0.1212, 0.2159, 0.5285], ["Si", 0.0064, 0.1236, 0.5138], ["O", 0.1857, 0.0386, 0.6135], ["O", 0.9192, 0.349, 0.6484], ["O", 0.819, 0.967, 0.7074], ["O", 0.7145, 0.9489, 0.6348], ["O", 0.8888, 0.2104, 0.5263], ["Ho", 0.9786, 0.2743, 0.7775], ["O", 0.364, 0.8788, 0.9872], ["O", 0.4049, 0.086, 0.6547], ["O", 0.7978, 0.4308, 0.8646], ["O", 0.7397, 0.7088, 0.461], ["Si", 0.0704, 0.5624, 0.7474], ["O", 0.4306, 0.6575, 0.7161], ["O", 0.8648, 0.1756, 0.9067], ["O", 0.6808, 0.6227, 0.5661], ["O", 0.3752, 0.4462, 0.8069], ["O", 0.5039, 0.0262, 0.5752], ["Si", 0.6849, 0.9508, 0.7297], ["O", 0.9292, 0.7969, 0.8385], ["O", 0.0756, 0.5208, 0.4552], ["O", 0.506, 0.5341, 0.459], ["O", 0.4311, 0.3254, 0.6308], ["Ho", 0.434, 0.9479, 0.5172], ["O", 0.4551, 0.5497, 0.5555], ["O", 0.3801, 0.3761, 0.4197], ["O", 0.8863, 0.1166, 0.6478], ["O", 0.133, 0.6097, 0.982], ["O", 0.0111, 0.0625, 0.469], ["Si", 0.5402, 0.6715, 0.5696], ["Ho", 0.4816, 0.2224, 0.5706], ["Ho", 0.3233, 0.5457, 0.8615], ["O", 0.24, 0.5777, 0.5129], ["O", 0.1877, 0.0504, 0.695], ["Ho", 0.8562, 0.8112, 0.9135], ["O", 0.002, 0.7996, 0.9556], ["O", 0.0204, 0.0331, 0.5547], ["O", 0.3657, 0.1557, 0.5211], ["Ho", 0.8024, 0.4588, 0.7118], ["Si", 0.7856, 0.1357, 0.8659], ["O", 0.9987, 0.5519, 0.8451], ["Si", 0.9247, 0.6603, 0.8197], ["Si", 0.8401, 0.9717, 0.6577], ["O", 0.9818, 0.654, 0.7741], ["O", 0.7696, 0.9356, 0.9557], ["O", 0.7381, 0.9257, 0.7767], ["O", 0.0099, 0.3703, 0.8962], ["O", 0.228, 0.2603, 0.4628], ["O", 0.659, 0.2064, 0.8716], ["O", 0.8727, 0.3695, 0.9879], ["O", 0.4676, 0.8604, 0.8811], ["Si", 0.5698, 0.6933, 0.7334], ["Ho", 0.914, 0.9735, 0.8035], ["O", 0.9385, 0.6505, 0.615], ["O", 0.879, 0.8859, 0.4341], ["Si", 0.1436, 0.954, 0.572], ["Ho", 0.0207, 0.2416, 0.5956], ["Si", 0.9262, 0.4926, 0.886], ["O", 0.8183, 0.4105, 0.7795], ["O", 0.3207, 0.2879, 0.7], ["Ho", 0.5152, 0.2214, 0.6932], ["O", 0.3948, 0.3837, 0.8927], ["O", 0.3193, 0.0252, 0.8405], ["Ho", 0.624, 0.8553, 0.8268], ["Ho", 0.5233, 0.9253, 0.6291], ["O", 0.1798, 0.7372, 0.459], ["O", 0.6008, 0.0676, 0.7214], ["O", 0.5316, 0.0185, 0.4648], ["Si", 0.307, 0.5174, 0.5517], ["O", 0.8867, 0.3854, 0.4301], ["O", 0.8944, 0.604, 0.9143], ["O", 0.307, 0.3667, 0.541], ["O", 0.2693, 0.4877, 0.6715], ["Si", 0.7482, 0.4699, 0.8183], ["O", 0.5079, 0.3578, 0.7485], ["O", 0.7774, 0.6183, 0.8169], ["O", 0.7059, 0.2896, 0.6772], ["O", 0.5404, 0.7199, 0.7824], ["O", 0.4796, 0.6152, 0.8868], ["O", 0.9516, 0.8798, 0.6488], ["Si", 0.2594, 0.252, 0.5109], ["Si", 0.3975, 0.0789, 0.8014], ["O", 0.8961, 0.2548, 0.7202], ["Si", 0.3006, 0.346, 0.6539], ["O", 0.2061, 0.627, 0.7474], ["Ho", 0.6098, 0.3756, 0.9023], ["Si", 0.7598, 0.2904, 0.5125], ["O", 0.6537, 0.2575, 0.5448], ["Si", 0.2725, 0.0139, 0.6551], ["O", 0.9913, 0.532, 0.7062], ["O", 0.781, 0.9849, 0.8589], ["Si", 0.2045, 0.0672, 0.9231], ["Si", 0.492, 0.3517, 0.7977], ["Ho", 0.323, 0.6741, 0.6486], ["O", 0.1266, 0.7006, 0.6564], ["O", 0.4934, 0.7256, 0.6136], ["O", 0.1761, 0.3082, 0.6303], ["O", 0.4802, 0.9585, 0.7926], ["O", 0.0091, 0.6622, 0.5162], ["O", 0.527, 0.7414, 0.9543], ["Ho", 0.3325, 0.7706, 0.7704], ["O", 0.487, 0.294, 0.9576], ["Si", 0.8481, 0.2415, 0.6732]]}, "definitions": "The barrier for holes is the channel's valence edge less the insulator's, and that for electrons is the insulator's conduction edge less the channel's. By our own rule, the glass's valence edge passes over one filled level for every 20 anions, which in oxides usually puts it 0.2 to 0.7 eV under the highest, and with nitrogen can put it further. Its conduction edge passes over up to as many empty levels that are spread over fewer than ten atoms.", "run_times": ["r²SCAN and HSE06 on the channel's crystal in our DFT code (8 atoms): 26 s on 16 vCPUs (Intel Xeon).", "melt, quench and vibrations of the glass with PET-MAD, 6 runs (112 atoms): 2,403 to 2,603 s each on 4 vCPUs (AMD EPYC).", "r²SCAN relaxation of the glass in our DFT code, 6 runs (112 atoms): 119 to 552 s each on 16 vCPUs (AMD EPYC, Intel Xeon).", "levels of the glass in our DFT code, once with HSE06 and twice with dielectric-dependent PBE0, 6 runs (112 atoms): 223 to 451 s each on 16 vCPUs (AMD EPYC, Intel Xeon).", "melt and quench of the insulator on the channel with PET-MAD, 10 runs (230 atoms): 1,124 to 1,231 s each on 16 vCPUs (AMD EPYC).", "r²SCAN relaxation of the stack in our DFT code, 10 runs (230 atoms): 161 to 408 s each on 16 vCPUs (AMD EPYC, Intel Xeon)."]}